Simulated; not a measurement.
{"formula": "NaLiSO4", "space_group": "P31c", "property": "band gap", "method": {"name": "HSE06, without phonons or spin–orbit coupling, but for the values that name the coupling", "program": "dft"}, "structure": {"cell": {"a": 7.597, "c": 9.835}, "sites": [["Na", "6c", 0.0263, 0.4813, 0], ["Li", "6c", 0.037, 0.791, 0.2287], ["S", "2a", 0, 0, 0.4885], ["S", "2b", "1/3", "2/3", 0.2947], ["S", "2b", "1/3", "2/3", 0.7261], ["O", "2a", 0, 0, 0.3351], ["O", "2b", "1/3", "2/3", 0.1448], ["O", "2b", "1/3", "2/3", 0.8762], ["O", "6c", 0.0983, 0.2119, 0.0383], ["O", "6c", 0.1593, 0.6831, 0.6748], ["O", "6c", 0.2293, 0.7742, 0.347]], "relaxed_in": "r²SCAN", "starting_structure": "a measured one from the Crystallography Open Database"}, "values": {"band_gap_eV": 7.69, "gap_type": "direct", "valence_top_at": "Γ", "conduction_bottom_at": "Γ", "least_direct_gap_eV": 7.69, "band_gap_with_spin_orbit_eV": 7.69}, "ground_state": {"method": "r²SCAN", "program": "dft", "energy_above_hull_meV_per_atom": 0, "band_gap_eV": 6.51, "magnetic_order": "none"}, "notes_on_the_results": {"notes": ["Spin–orbit coupling doesn't change the gap in r²SCAN on this structure, and so is taken not to change HSE06's."], "on_the_method": {"known_error": "In our tests on 19 crystals other than halides to which it gave over 6 eV, HSE06 missed the measured gap, mostly an edge of absorption, by 0.65 eV on average, and was usually too narrow."}}, "run_times": {"this_property": ["HSE06 single point with band energies (42 atoms, 12 k-points, bands at 2 k-points): 47 s on 16 vCPUs (AMD EPYC).", "r²SCAN+SOC single point with band energies (42 atoms, 3×3×3 k-mesh, with a search for the band edges over many further k-points): 1.7 min on 16 vCPUs (AMD EPYC).", "Together these used 40 vCPU-minutes.", "Of these, the runs added for a study of the band edges with spin–orbit coupling (methods run: r²SCAN+SOC) used 27 vCPU-minutes.", "A calculation may also rest on runs that weren't added for it."]}}